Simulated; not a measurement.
{"film": "amorphous Al₂O₃", "guest": "Ir", "charge": "0", "method": "Plane-wave PAW DFT in our DFT code, at Γ, in fixed periodic cells with one added atom of the guest. Many starts were proposed by a learned potential, and r²SCAN found every structure here, with a cutoff of 330 eV, coarse grids and a held total spin. Energies are single points at those structures, with a free spin and the program's search for lower electronic states, in r²SCAN, r²SCAN+rVV10 and PBEsol at 570 eV, and in HSE06 and DD-PBE0 at 510 eV. (The cutoffs are smooth, and the program's warnings quote their upper ends, 10% higher.) Another method may prefer another site, spin or path than r²SCAN's. DD-PBE0 is PBE0 with 1/ε∞ of exact exchange, here 0.36. A full shell with a wide gap was tested for a magnetic state only in r²SCAN. There is no spin–orbit coupling, and no thermal or zero-point term. A cell's highest filled and lowest empty Kohn–Sham levels are given where they lie at the guest, shifted for its images, which can put them outside the gap.", "cells": "The film is modelled by 6 periodic cells, with no surface, which were chosen from 8 for a low energy and a wide gap. First the learned potential PET-MAD-S 1.6 quenched them from the melt at a median rate of about 60 K/ps, with springs to keep hot anions from pairing. r²SCAN, in an earlier build of our DFT code, then aged each by keeping whichever of over 100 local disturbances lowered it, and r²SCAN+rVV10 relaxed it to zero stress. This record uses 4 of them.", "check_against_measurements": "This film and charge haven't been checked. In the method's main check, which it missed, singly charged ions' barriers in SiO₂ and As₂Se₃ were about a quarter too low. Six looser comparisons were from 56% too low to 31% too high, and four disputed or doubtful measurements were missed by factors of 2 to 9.", "known_errors": "Cells' barriers scatter by a median 21% of their mean. A missed chain leaves a barrier too high, and a missed site too low. Searched twice as hard from another seed, 11 barriers under 2.8 eV moved by a mean of 7% (37% at worst). Higher ones are usually too high: 11 moved by a mean of 12% (39% at worst), mostly downwards. The RPA, at r²SCAN's structures, differed from 113 full shells' barriers by a mean of 4%, and VASP's r²SCAN from 14 barriers by 1%. In cells four times as large, 9 barriers at charge +1 moved by a mean of 1.4%, and 3 other saddles weren't found again. Real films have rarer and deeper traps, and other defects, than a few small cells do.", "film_alone": {"atoms_in_a_cell": {"Al": 44, "O": 66}, "density_g_per_cm3": 3.18, "r²SCAN_permittivity_at_Γ_as_a_median_of_three_cells": {"static": 7.99, "optical": 2.79}, "gap_at_Γ_eV": {"r²SCAN": 4.46, "r²SCAN+rVV10": 4.38, "PBEsol": 3.7, "HSE06": 5.53, "DD-PBE0": 7.41}}, "definitions": "A cell's barrier is the highest top on the lowest chain of hops found that takes the guest from its lowest site to a site at least 10 Å away, and counts from the lowest site. The search, in r²SCAN, pulled the guest from the low sites in many directions, ran elastic bands between some of them, converged the saddles that mattered, and relaxed to both sides of each. The other methods were run only at the first site and r²SCAN's one or two highest tops, so they can miss their own highest. It's that atom's own barrier, with no field and no other defect. The charge is the whole cell's, and the barrier has no correction for its images. The film's strain energy is that of its atoms as they stand, with the guest taken away, over the untouched film. Its lasting change compares the last site with the first, each emptied and relaxed. Two of the film's atoms count as bonded up to 0.33 Å over their covalent radii's sum, unless both are Si, Ge, B or P and they share two or more N, O or C neighbours. A bond is listed as broken or made only if their distance also changes by over 0.5 Å, and a metal's contacts with metals, Si or Ge aren't listed.", "this_charge's_mean_energy_over_the_stablest_at_mid-gap_eV": {"r²SCAN": 0.15, "HSE06": 0.66}, "methods_spread_percent_of_r²SCAN's": 5, "methods_agree_on_the_cells'_order": true, "rates": {"about": "log₁₀ of the rate a second of such a move, from each method's mean barrier, with an assumed prefactor of 10¹³ a second, no field, and the film and the charge unchanged. An error of 0.2 eV is 1.5 powers of ten at 400 °C.", "100 °C": {"r²SCAN": -25.4, "r²SCAN+rVV10": -25.8, "PBEsol": -23.7, "HSE06": -24.3, "DD-PBE0": -23.7, "r²SCAN's_slowest_and_fastest_cells": [-28.7, -19.8]}, "400 °C": {"r²SCAN": -8.3, "r²SCAN+rVV10": -8.5, "PBEsol": -7.4, "HSE06": -7.7, "DD-PBE0": -7.4, "r²SCAN's_slowest_and_fastest_cells": [-10.1, -5.2]}}, "by_cell": {"cell 1": {"search": "203 pulls and 15 bands met 91 sites and 9 converged saddles, in 6,175 force calls, of which the last 4,252 gained little or nothing.", "r²SCAN": {"lowest_site": {"film's_bonds_changed": {"broken": {"Al–O": 5}, "made": {"Al–O": 2}}, "neighbours_Å": "O 2.10, O 2.11, Al 2.47, O 2.66", "guest's_Bader_charge_e": -0.27, "cell's_moment_μB": 1.0, "guest's_Hirshfeld_moment_μB": 0.83, "highest_filled_level": {"over_the_film's_valence_edge_eV": 1.79, "share_on_the_guest": 0.77}, "lowest_empty_level": {"over_the_film's_valence_edge_eV": 3.24, "share_on_the_guest": 0.74}, "film's_strain_energy_eV": 3.44}, "highest_top": {"distance_from_the_lowest_site_Å": 10.0, "film's_bonds_changed_since_then": {"broken": {"Al–O": 5}, "made": {"Al–O": 5}}, "guest's_Bader_charge_e": -0.37, "cell's_moment_μB": 1.0, "guest's_Hirshfeld_moment_μB": 0.74, "highest_filled_level": {"over_the_film's_valence_edge_eV": 2.63, "share_on_the_guest": 0.61}, "lowest_empty_level": {"over_the_film's_valence_edge_eV": 4.43, "share_on_the_guest": 0.56}, "film's_strain_energy_eV": 5.22}, "hops": [{"top_eV": 1.7, "neighbours_at_the_top_Å": "O 2.17, O 2.41, Al 2.41, O 2.54, Al 2.99", "next_site_eV": 0.29, "neighbours_there_Å": "O 2.07, O 2.12, Al 2.45, Al 2.48", "guest_moves_Å": 1.8, "film's_largest_move_Å": 0.8, "lesser_sites_passed": 1}, {"top_eV": 0.75, "next_site_eV": 0.1, "neighbours_there_Å": "O 2.02, O 2.03, Al 2.38", "guest_moves_Å": 1.1, "film's_largest_move_Å": 0.8, "lesser_sites_passed": 1}, {"top_eV": 2.5, "neighbours_at_the_top_Å": "O 2.08, O 2.22, Al 2.37, O 2.38, Al 2.48", "next_site_eV": 1.43, "guest_moves_Å": 3.0, "film's_largest_move_Å": 0.4, "lesser_sites_passed": 1}, {"top_eV": 2.33, "top_is": "the highest point of a pull or a band, as no saddle converged", "neighbours_at_the_top_Å": "O 2.01, Al 2.43, O 2.48, Al 2.54, O 2.54, O 2.62", "next_site_eV": 0.73, "guest_moves_Å": 2.5, "film's_largest_move_Å": 0.4, "lesser_sites_passed": 1}, {"top_eV": 1.65, "next_site_eV": 1.07, "neighbours_there_Å": "O 1.95, O 2.00, Al 2.35, Al 3.22", "guest_moves_Å": 1.4, "film's_largest_move_Å": 0.7}, {"top_eV": 2.8, "next_site_eV": 2.42, "neighbours_there_Å": "O 1.98, O 2.01, Al 2.28, O 2.46", "guest_moves_Å": 2.2, "film's_largest_move_Å": 1.0}], "film's_bonds_changed_at_the_end": {"broken": {"Al–O": 6}, "made": {"Al–O": 5}}, "lasting_change_in_the_film_eV": -0.15}}, "cell 2": {"search": "7 paths that a learned potential proposed, 425 pulls and 15 bands met 186 sites and 52 converged saddles, in 13,256 force calls, of which the last 5,065 gained little or nothing.", "r²SCAN": {"lowest_site": {"film's_bonds_changed": {"broken": {"Al–O": 3}, "made": {"Al–O": 1}}, "guest's_Bader_charge_e": -0.27, "cell's_moment_μB": 1.0, "guest's_Hirshfeld_moment_μB": 0.87, "highest_filled_level": {"over_the_film's_valence_edge_eV": 1.81, "share_on_the_guest": 0.69}, "lowest_empty_level": {"over_the_film's_valence_edge_eV": 2.84, "share_on_the_guest": 0.79}, "film's_strain_energy_eV": 2.82}, "highest_top": {"distance_from_the_lowest_site_Å": 4.2, "film's_bonds_changed_since_then": {"broken": {"Al–O": 3}, "made": {"Al–O": 3}}, "neighbours_Å": "O 1.96, O 2.29, Al 2.35, Al 2.36, O 2.45, Al 2.74", "guest's_Bader_charge_e": -0.39, "cell's_moment_μB": 1.0, "guest's_Hirshfeld_moment_μB": 0.77, "highest_filled_level": {"over_the_film's_valence_edge_eV": 1.83, "share_on_the_guest": 0.78}, "lowest_empty_level": {"over_the_film's_valence_edge_eV": 3.51, "share_on_the_guest": 0.7}, "film's_strain_energy_eV": 3.1}, "hops": [{"top_eV": 1.63, "neighbours_at_the_top_Å": "O 1.94, O 2.25, Al 2.44, Al 2.74", "next_site_eV": 0.28, "neighbours_there_Å": "O 1.97, O 2.01, Al 2.51", "guest_moves_Å": 1.7, "film's_largest_move_Å": 0.7, "lesser_sites_passed": 2}, {"top_eV": 1.61, "next_site_eV": 0.16, "guest_moves_Å": 1.9, "film's_largest_move_Å": 0.6}, {"top_eV": 3.06, "neighbours_at_the_top_Å": "O 1.96, O 2.29, Al 2.35, Al 2.36, O 2.45, Al 2.74", "next_site_eV": 1.58, "guest_moves_Å": 5.3, "film's_largest_move_Å": 0.3, "lesser_sites_passed": 6}, {"top_eV": 3.05, "next_site_eV": 1.29, "neighbours_there_Å": "O 1.97, O 2.05, Al 2.42, O 2.55", "guest_moves_Å": 2.8, "film's_largest_move_Å": 1.0, "lesser_sites_passed": 3}, {"top_eV": 2.62, "top_is": "the highest point of a pull or a band, as no saddle converged", "neighbours_at_the_top_Å": "O 2.07, O 2.18, O 2.48, Al 2.50, Al 2.52, O 2.53", "next_site_eV": 1.35, "neighbours_there_Å": "O 2.10, O 2.13, Al 2.42, Al 2.49, O 2.53", "guest_moves_Å": 1.4, "film's_largest_move_Å": 1.2, "lesser_sites_passed": 8}, {"top_eV": 2.76, "top_is": "the highest point of a pull or a band, as no saddle converged", "neighbours_at_the_top_Å": "O 2.21, O 2.25, O 2.33, Al 2.40, Al 2.42", "next_site_eV": 0.31, "neighbours_there_Å": "O 2.04, O 2.24, Al 2.40, Al 2.55", "guest_moves_Å": 3.0, "film's_largest_move_Å": 0.5}], "film's_bonds_changed_at_the_end": {"broken": {"Al–O": 6}, "made": {"Al–O": 8}}, "lasting_change_in_the_film_eV": 0.16}}, "cell 3": {"search": "6 paths that a learned potential proposed, 252 pulls and 5 bands met 125 sites and 35 converged saddles, in 7,738 force calls, of which the last 3,655 gained little or nothing.", "r²SCAN": {"lowest_site": {"film's_bonds_changed": {"broken": {"Al–O": 1}}, "neighbours_Å": "O 2.00, O 2.05, Al 2.49, O 2.62, Al 3.03", "guest's_Bader_charge_e": -0.33, "cell's_moment_μB": 1.0, "guest's_Hirshfeld_moment_μB": 0.81, "highest_filled_level": {"over_the_film's_valence_edge_eV": 1.47, "share_on_the_guest": 0.7}, "lowest_empty_level": {"over_the_film's_valence_edge_eV": 2.79, "share_on_the_guest": 0.74}, "film's_strain_energy_eV": 2.18, "atoms_within_3.6_Å_of_the_guest_xyz": "O 1.92 -0.24 0.50; O -1.62 0.98 -0.77; Al -0.15 -0.37 -2.45; O -1.47 1.20 1.81; Al 2.14 -1.28 -0.91; Al 2.17 1.42 0.99; O -1.62 -1.39 -2.07; Al -0.74 2.48 -1.49; O 0.28 1.39 -2.63; Al -1.42 -2.56 -0.79; Al -2.78 1.18 0.56; O 1.12 1.80 2.29; O -0.12 3.16 0.18; O 1.21 -1.61 -2.45; Al -0.46 2.78 1.88; O -2.38 -2.46 0.69; Al -1.45 0.08 3.18; O 0.14 -3.45 -0.69"}, "highest_top": {"distance_from_the_lowest_site_Å": 4.5, "film's_bonds_changed_since_then": {"broken": {"Al–O": 1}, "made": {"Al–O": 5}}, "guest's_Bader_charge_e": -0.57, "cell's_moment_μB": 1.0, "guest's_Hirshfeld_moment_μB": 0.68, "highest_filled_level": {"over_the_film's_valence_edge_eV": 0.96, "share_on_the_guest": 0.54}, "lowest_empty_level": {"over_the_film's_valence_edge_eV": 2.56, "share_on_the_guest": 0.61}, "film's_strain_energy_eV": 3.77}, "hops": [{"top_eV": 2.27, "neighbours_at_the_top_Å": "O 2.00, O 2.19, Al 2.31, Al 2.45, O 2.60, Al 2.97", "next_site_eV": 0.99, "neighbours_there_Å": "O 2.02, O 2.10, O 2.28, Al 2.41, Al 2.51, Al 2.84", "guest_moves_Å": 3.9, "film's_largest_move_Å": 1.5, "lesser_sites_passed": 6}, {"top_eV": 2.43, "next_site_eV": 1.06, "neighbours_there_Å": "O 1.92, O 2.04, Al 2.29, Al 2.37, O 2.54, Al 2.91", "guest_moves_Å": 1.1, "film's_largest_move_Å": 2.1}, {"top_eV": 2.14, "neighbours_at_the_top_Å": "O 2.17, O 2.18, Al 2.25, O 2.29, Al 2.31", "next_site_eV": 0.93, "guest_moves_Å": 1.9, "film's_largest_move_Å": 1.0, "lesser_sites_passed": 1}, {"top_eV": 2.31, "next_site_eV": 1.22, "neighbours_there_Å": "O 1.98, O 2.00, Al 2.30, Al 2.46, Al 3.03", "guest_moves_Å": 1.8, "film's_largest_move_Å": 1.0}, {"top_eV": 2.28, "neighbours_at_the_top_Å": "O 1.96, O 2.17, Al 2.38, Al 2.42, O 2.63", "next_site_eV": 0.83, "neighbours_there_Å": "O 1.92, O 2.03, O 2.19, Al 2.34, Al 2.41", "guest_moves_Å": 3.2, "film's_largest_move_Å": 1.4, "lesser_sites_passed": 3}, {"top_eV": 1.71, "neighbours_at_the_top_Å": "O 1.92, O 2.08, O 2.31, Al 2.51", "next_site_eV": 0.56, "neighbours_there_Å": "O 1.97, O 2.03, Al 2.47, Al 2.95", "guest_moves_Å": 2.9, "film's_largest_move_Å": 1.7, "lesser_sites_passed": 4}], "film's_bonds_changed_at_the_end": {"broken": {"Al–O": 2}, "made": {"Al–O": 4}}, "lasting_change_in_the_film_eV": 1.14}}}, "doubts": ["Some of these results are doubtful; see the notes after them."], "notes_on_the_results": {"doubts": ["In cell 3 the guest leaves the film damaged, so a lower way probably exists, which may be a collective one."]}, "run_times": ["further relaxations at one charge, in r²SCAN at the searches' cutoff, in our DFT code, 4 runs (111 atoms): 75 to 91 s each on one H200.", "a stretch of the search for hops, in r²SCAN at the searches' cutoff, in our DFT code, 7 runs (111 atoms): 593 to 1,699 s each on one H200.", "bands that could complete a lower chain, in r²SCAN at the searches' cutoff, in our DFT code, 3 runs (111 atoms): 71 to 105 s each on one H100.", "single points in r²SCAN, with the search for lower states, in our DFT code, 16 runs (110 to 111 atoms): 32 to 669 s each on 8 vCPUs (AMD EPYC, AMD EPYC 9755, Intel Xeon).", "single points in r²SCAN, then r²SCAN+rVV10, then PBEsol, with the search for lower states, in our DFT code, 10 runs (111 atoms): 123 to 214 s each on 8 vCPUs (AMD EPYC, AMD EPYC 9755, Intel Xeon).", "single points in HSE06, then DD-PBE0, with the search for lower states, in our DFT code, 9 runs (111 atoms): 22 to 43 s each on one H200.", "relaxations of the film with the guest taken out, in r²SCAN at the searches' cutoff, in our DFT code, 5 runs (110 atoms): 90 to 259 s each on 4 vCPUs (AMD EPYC, AMD EPYC 9755).", "searches for saddles and their ends with a learned potential, and not DFT, 8 runs (111 atoms): 366 to 600 s each on one shared H100.", "saddles from proposed paths, in r²SCAN at the searches' cutoff, in our DFT code, 3 runs (111 atoms): 154 to 260 s each on one H200.", "a stretch of the search for hops, in r²SCAN at the searches' cutoff, in our DFT code, 4 runs (111 atoms): 599 to 3,918 s each on one H100.", "saddles from proposed paths, in r²SCAN at the searches' cutoff, in our DFT code (111 atoms): 452 s on one H100.", "single points in HSE06, then DD-PBE0, with the search for lower states, in our DFT code (111 atoms): 30 s on one H100."]}